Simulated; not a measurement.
{"formula": "Na2Sc2TcO6", "space_group": "C2/m", "property": "Bader charges", "method": {"name": "r²SCAN, with Bader's analysis of the density", "program": "our DFT code", "known_error": "In our tests on over 100 crystals, our DFT code's and VASP's mean charges of an element differed by 0.01 e in the median, and by about 0.3 e at most, in perchlorates, where our DFT code's match a calculation with all the electrons."}, "notes": ["A Bader charge is not an oxidation state: in a salt it's usually smaller, and in an alloy it also counts how the atoms share the space.", "Our own script averages the atoms' charges, and gives any maximum of the density on a bond between two like atoms of a non-metal or metalloid to those atoms.", "The remaining notes are on the crystal's structure and ground state.", "r²SCAN can choose the wrong magnetic order, or give one to a crystal that really has none."], "caution": "The crystal's structure or ground state is in some doubt; see the notes after the results.", "values": {"mean_charges_e": {"Na": 0.88, "Sc": 2.06, "Tc": 2.02, "O": -1.32}, "mean_basin_volumes_Å3": {"Na": 8.4, "Sc": 8.3, "Tc": 11.1, "O": 15.5}}, "structure": {"cell": {"a": 5.413, "b": 9.305, "c": 5.752, "beta": 107.73}, "sites": [["Na", "4g", 0, 0.1654, 0], ["Sc", "4h", 0, 0.3353, 0.5], ["Tc", "2c", 0, 0, 0.5], ["O", "4i", 0.2542, 0, 0.3046], ["O", "8j", 0.2212, 0.165, 0.6945]], "relaxed_in": "r²SCAN", "starting_structure": "a calculated one from the Alexandria database"}, "ground_state": {"method": "r²SCAN", "program": "our DFT code", "energy_above_hull_meV_per_atom": 37, "magnetic_order": "antiferromagnetic"}, "notes_on_the_results": {"notes": ["The remaining notes are on the crystal's structure and ground state.", "Without a U, the gap in r²SCAN of a compound with moments on an open d shell can be several times too narrow."]}, "run_times": {"this_property": ["Our DFT code, r²SCAN single point with Bader charges (22 atoms, 147 k-points, spin-polarised): 21 s on 16 vCPUs (Intel Xeon)."]}}